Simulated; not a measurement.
{"formula": "Cs3Sb2I9", "space_group": "P-3m1", "property": "the gap in a hybrid whose exact exchange follows the crystal's screening at every distance", "method": {"name": "a range-separated dielectric-dependent hybrid, starting from the crystal as relaxed in r²SCAN+rVV10", "program": "dft", "run_in": "DD-RSH-CAM with spin–orbit coupling", "in_general": "DD-RSH-CAM (Chen et al., 2018, Phys. Rev. Materials 2, 073803) has full exact exchange at short range, and at long range a share 1/ε∞, by r²SCAN. Elements beyond Ni bring spin–orbit coupling, except beside some lanthanides. Zero-point motion is omitted. On 37 semiconductors without O or Cu, at measured cells, its mean error was 0.16 eV, and plain HSE06's 0.22. Many oxides' gaps are 0.5 to 1 eV too wide. The DFT code gives the permittivity, the screening and the levels. Our own scripts fit the range, and find the band edges, taking levels between the k-mesh's points from a like hybrid of shorter range."}, "structure": {"cell": {"a": 8.39, "c": 10.364}, "sites": [["Cs", "1a", 0, 0, 0], ["Cs", "2d", "1/3", "2/3", 0.3294], ["Sb", "2d", "1/3", "2/3", 0.8105], ["I", "3e", 0.5, 0, 0], ["I", "6i", 0.1656, 0.8344, 0.6614]], "relaxed_in": "r²SCAN+rVV10", "starting_structure": "a measured one from the Crystallography Open Database"}, "values": {"band_gap_by_DD-RSH-CAM_in_eV": 2.15, "excess_of_the_least_direct_gap_over_the_band_gap_by_DD-RSH-CAM_in_eV": 0.02, "electronic_permittivity_by_r²SCAN": 5.44, "inverse_range_of_the_screening_in_Å⁻¹": 1.08}, "notes_on_the_results": {"notes": ["The DFT code calculated the crystal as relaxed in r²SCAN+rVV10, with no atom moved, and made its orbitals self-consistent in the dielectric-dependent hybrid DD-RSH-CAM. Here its share of exact exchange falls from 100% at short range to 18.4% at long range, and the rest is PBE's. The share is half way down when two electrons are 0.44 Å apart.", "The share at long range is the inverse of the electronic permittivity, which by perturbation theory in r²SCAN is 5.44, the mean of the principal values 5.34, 5.49 and 5.49.", "The inverse range, μ = 1.08 Å⁻¹, is fitted to the screening, as calculated at 1408 wavevectors in the random-phase approximation on r²SCAN's bands.", "Band gap in DD-RSH-CAM, with spin–orbit coupling: 2.15 eV, indirect, from a point near k = (0.13, 0.07, 0) to Γ. At their nearest, the two edges' k-points lie 0.15 Å⁻¹ apart. The least direct gap is 2.17 eV, at Γ. Without the coupling the band gap is 2.29 eV. The change that the coupling makes was found on a coarser k-mesh. Here k is in the reciprocal axes of the conventional cell."]}, "run_times": {"this_calculation": ["r²SCAN DFPT permittivity and Born charges with their ground state (14 atoms, 36 k-points, 36-point k-mesh for the density and further k-points of its own for the field's response): 6.6 min on 16 vCPUs (Intel Xeon).", "RPA@r²SCAN dielectric matrix at one q-point with its ground state (14 atoms, 1 k-point, 2,636 empty bands, 100 eV screening cutoff): 2.5 min on 16 vCPUs (Intel Xeon).", "DD-RSH-CAM single point, 2 runs (14 atoms): 51 s (9 k-points) and 3.1 min (18 k-points) on 16 vCPUs.", "DD-RSH-CAM's screened stand-in single point with band energies, 2 runs (14 atoms): 3.3 min (9 k-points, bands at 5 k-points) and 4.0 min (18 k-points, bands at 3 k-points) on 16 vCPUs (Intel Xeon).", "r²SCAN+SOC single point with band energies (14 atoms, 18 k-points, with a search for the band edges over many further k-points): 20 s on 16 vCPUs (AMD EPYC).", "DD-RSH-CAM+SOC single point (14 atoms, 9 k-points): 5.1 min on 32 vCPUs (Intel Xeon).", "DD-RSH-CAM's screened stand-in+SOC single point with band energies (14 atoms, 9 k-points, bands at 2 k-points): 4.1 min on 32 vCPUs (AMD EPYC).", "Together these used 10 vCPU-hours."]}}